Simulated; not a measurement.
{"formula": "Ru2TiSi", "space_group": "Fm-3m", "property": "relaxed structure and ground state", "method": {"name": "r²SCANh", "program": "dft", "in_general": "The crystal is relaxed with density functional theory in a plane-wave PAW code, using r²SCANh, a hybrid of r²SCAN with a tenth of exact exchange, with spin. DFT starts from a learned potential's guess (PET-MAD or PET-OMat) where that lies near the starting structure, and from the starting structure too where the guess goes far. A few collinear magnetic orders are tried wherever a moment survives, and the relaxation keeps the starting symmetry unless such an order lowers it. All this is at 0 K, for perfectly ordered crystals, without zero-point energy, spin–orbit coupling, a Hubbard U or long-range dispersion forces. Here r²SCAN relaxes each crystal first and searches its magnetic orders. r²SCANh then relaxes it again on a coarser k-mesh, and its energy is corrected to the usual mesh by the change that r²SCAN shows between the two. That leaves an error of about 2 meV per atom in an insulator, and up to 20 in a metal. Where both functionals give a crystal no moments and a gap of over 0.15 eV, and r²SCAN shows that the coarser mesh displaces its structure, that is corrected in the same way."}, "values": {"volume_Å3_per_atom": 13.11, "density_g_per_cm3": 8.81, "band_gap_eV": 0.64, "least_direct_gap_eV": 1.21, "magnetic_order": "none"}, "structure": {"cell": {"a": 5.941}, "sites": [["Ru", "8c", 0.25, 0.25, 0.25], ["Ti", "4a", 0, 0, 0], ["Si", "4b", 0.5, 0.5, 0.5]], "relaxed_in": "r²SCANh", "starting_structure": "a calculated one from the Materials Cloud three-dimensional crystals database, as copied in the data set Massive Atomic Diversity", "before_relaxation": {"space_group": "Fm-3m", "cell": {"a": 5.933}, "sites": [["Ru", "8c", 0.25, 0.25, 0.25], ["Ti", "4a", 0, 0, 0], ["Si", "4b", 0.5, 0.5, 0.5]]}}, "notes_on_the_results": {"notes": ["Relaxed Ru₂TiSi: space group Fm-3m, 4 atoms in the primitive cell, 13.11 Å³ per atom, 8.81 g/cm³", "Neighbours: Ru has 4 Ti at 2.57 Å, 4 Si at 2.57 Å and 6 Ru at 2.97 Å. Ti has 8 Ru at 2.57 Å and 6 Si at 2.97 Å. Si has 8 Ru at 2.57 Å and 6 Ti at 2.97 Å.", "Formation energy: −1.112 eV per atom, from hcp Ru (space group P6_3/mmc), hcp Ti (space group P6_3/mmc) and Si (space group Fd-3m).", "Magnetism: no moments. No lower state with moments came from a search in r²SCAN, or from a start with high spins in r²SCANh.", "r²SCAN had relaxed the crystal to 13.23 Å³ per atom.", "Band gap (r²SCANh): 0.64 eV, indirect, from Γ to X. The least direct gap is 1.21 eV, at Γ. On this structure r²SCAN's gap is 0.09 eV, and its least direct gap is 0.71 eV."]}, "run_times": {"this_calculation": ["The learned potential PET-MAD, first guess at the structure, which DFT may not use (4 atoms): 12 s on 4 vCPUs (Intel Xeon).", "r²SCAN single point, 8 runs (4 atoms): from 3 s (1,024 k-points) to 8 s (6×6×6 k-mesh, spin-polarised, light settings) on 4 vCPUs, summing to 32 s.", "r²SCAN relaxation (4 atoms, 7×7×7 k-mesh, 4 steps): 4 s on 4 vCPUs (AMD EPYC 9R45).", "r²SCANh single point, 3 runs (4 atoms): from 5 s (5×5×5 k-mesh) to 7 s (5×5×5 k-mesh, spin-polarised) on 16 vCPUs (AMD EPYC), summing to 17 s.", "r²SCANh single point (4 atoms, 5×5×5 k-mesh, spin-polarised): 11 s on 16 vCPUs (AMD EPYC).", "r²SCANh relaxation (4 atoms, 5×5×5 k-mesh, 4 steps): 6 s on 16 vCPUs (AMD EPYC).", "r²SCAN single point with band energies, 2 runs (4 atoms, 1,024 k-points): 3 s (bands at 5 k-points) and 4 s (bands at 145 k-points) on 4 vCPUs (AMD EPYC).", "r²SCANh single point with band energies (4 atoms, 7×7×7 k-mesh, bands at 1 k-point): 7 s on 16 vCPUs (AMD EPYC).", "Together these used 15 vCPU-minutes."]}}